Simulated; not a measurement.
{"formula": "CsRb5Bi2", "space_group": "P3m1", "property": "refractive index and optical absorption", "method": {"name": "r²SCAN+rVV10 by independent particles, moved to HSE06's gap, without excitons, local fields, phonons or spin–orbit coupling", "program": "dft", "known_error": "In our test on PbTe, whose gap spin–orbit coupling nearly closes, this method falsely made it a solar cell of 28% efficiency."}, "notes": ["If p, d or f levels of Bi form a band edge, spin–orbit coupling mixes them, which can shrink the spread between polarisations.", "The remaining notes are on the crystal's structure and ground state.", "Without spin–orbit coupling, the gap in r²SCAN+rVV10 of a compound of Pb, Bi or Po can be far wider than the real one, as it is in PbTe and Bi₂Te₃.", "With spin–orbit coupling a gap in r²SCAN+rVV10 is usually too narrow, so it needn't be nearer the real one than the gap without."], "caution": "Some of these results are doubtful; see the notes after them.", "values": {"refractive_index_at_long_wavelengths": 2.82, "electronic_permittivity": 7.93, "refractive_index_at_589_nm": 2.27, "refractive_index_at_589_nm_by_polarisation": {"across c": 2.19, "along c": 2.45}, "birefringence_at_long_wavelengths": 0.234, "birefringence_at_589_nm": 0.26, "abbe_number": null, "onset_of_direct_absorption_at_1_per_μm_eV": 0.57, "onset_above_band_gap_eV": 0.27, "onset_of_direct_absorption_at_10_per_μm_eV": 1.64, "direct_absorption_at_589_nm_per_μm": 24, "efficiency_of_an_ideal_solar_cell_0.5_μm_thick_by_direct_absorption_percent": 4.8}, "structure": {"cell": {"a": 6.426, "c": 11.464}, "sites": [["Cs", "1a", 0, 0, 0], ["Rb", "1a", 0, 0, 0.3317], ["Rb", "1b", "1/3", "2/3", 0.4962], ["Rb", "1b", "1/3", "2/3", 0.8303], ["Rb", "1c", "2/3", "1/3", 0.1688], ["Rb", "1c", "2/3", "1/3", 0.6545], ["Bi", "1a", 0, 0, 0.6601], ["Bi", "1b", "1/3", "2/3", 0.1675]], "relaxed_in": "r²SCAN+rVV10", "starting_structure": "a calculated one from the Open Quantum Materials Database"}, "ground_state": {"method": "r²SCAN+rVV10", "program": "dft", "energy_above_hull_meV_per_atom": 19, "magnetic_order": "none"}, "notes_on_the_results": {"notes": ["Spin–orbit coupling takes much of HSE06's gap, so this spectrum, which lacks it, may be far from the real one.", "Every transition is moved up by 0.14 eV, which makes the least direct gap 0.46 eV, as in HSE06. The band gap in HSE06 is 0.30 eV, and without phonons nothing is absorbed between the two.", "The transition across r²SCAN+rVV10's least direct gap, at Γ, is allowed: its Kane energy 2|p|²/m is 1.24 eV, as a mean over polarisations (0.03 across c and 3.7 along c). That is summed over the 3 transitions within about 0.03 eV of the lowest.", "Some polarisation reaches 1 per μm at 0.47 eV, and at 0.69 eV all of them do, a spread of 0.21 eV. By axis, it is first reached at 0.69 eV across c and 0.47 eV along c.", "Up to 7 eV, the mean ε₂, smoothed by 0.1 eV, has peaks of 7.5 at 1.8 eV, 9.5 at 2.6 eV and 2.3 at 6.0 eV.", "Light of 589 nm lies above the direct gap, so the index there is the real part of a complex one, which we haven't tested and which can change fast with the wavelength. The mean index rises by 1.0863 from 656 to 486 nm, for an Abbe number of 1.2, which doesn't count, since the crystal absorbs at or near those wavelengths.", "Sunlight (AM1.5G) offers 68.9 mA/cm² above the band gap of 0.30 eV, of which a film 500 nm thick on a mirror, with no reflection at its front, absorbs 63.9 by direct transitions. With only the radiative loss of a perfect absorber with that gap, a film's efficiency would be 4.8%.", "Spin–orbit coupling, which is left out, leaves little or no band gap, and may move the onsets too. A solar cell's efficiency could be far from this one.", "The onsets share the error of HSE06's gap. In our tests on 27 semiconductors to which it gave under 1 eV, HSE06 missed the measured gap by 0.2 eV on average.", "The remaining notes are on the crystal's structure and ground state.", "Spin–orbit coupling takes the ground state's density of states at the Fermi level from 0.00 to 0.77 per eV per atom."]}, "run_times": {"this_property": ["HSE06 single point with band energies, 2 runs (8 atoms, 75 k-points): 25 s (bands at 4 k-points) and 74 s (bands at 5 k-points) on 16 vCPUs.", "r²SCAN+rVV10 single point with independent-particle optics (8 atoms, 108 k-points, 109 bands, k·p interpolation between the k-points): 84 s on 4 vCPUs (Intel Xeon).", "r²SCAN+rVV10 single point with independent-particle optics (8 atoms, 108 k-points, 1 k-point for the optics, 13 empty bands): 58 s on 4 vCPUs (Intel Xeon).", "Together these used 36 vCPU-minutes."]}}